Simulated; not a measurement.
{"formula": "PtSbSe", "space_group": "P2_13", "property": "electron–phonon coupling and superconductivity", "method": {"name": "Harmonic phonons and their coupling to the electrons by linear response in PBEsol, with spin–orbit coupling, and then the isotropic Eliashberg equations, with an assumed μ* of 0.13, the conventional value (arXiv:cond-mat/9604124), which we take at the phonons' root mean square energy", "program": "dft", "known_error": "In our tests on 11 heavy superconductors it gave 0.4 to 3.4 times the measured transition temperatures, and typically 0.8 times."}, "notes": ["The mesh of phonons stands for a supercell 13 Å wide. The electrons' smearing of 0.4 eV, with which the phonons were calculated, can hide a weak charge-density wave. For the sums over the Fermi surface, the phonons and their coupling were interpolated onto a much denser mesh.", "Our own script gets the gap at 0 K, which is Δ and not 2Δ, from the isotropic transition by Mitrović's fit, the coherence length from that gap, and the penetration depth from λ and the plasma energy, as means over directions for a crystal without defects.", "It's in PBEsol since we don't run r²SCAN's linear response with spin–orbit coupling."], "caution": "Some of these results are doubtful; see the notes after them.", "values": {"electron_phonon_coupling_lambda": 0.49, "lambda_by_the_element_that_moves": {"Pt": 0.2, "Sb": 0.15, "Se": 0.14}, "three_lowest_branches_share_of_lambda_percent": 17, "most_strongly_coupled_share_of_the_zone_that_gives_half_of_lambda_percent": 47, "superconducting_temperature_K": 0.74, "superconducting_temperature_at_other_mu_star_K": {"0.10": 1.3, "0.16": 0.36}, "superconducting_temperature_anisotropic_K": 0.9, "superconducting_temperature_by_mcmillans_formula_K": 0.86, "superconducting_temperature_by_allen_and_dynes_formula_K": 0.88, "superconducting_gap_meV": 0.11, "london_penetration_depth_nm": 73, "coherence_length_nm": 550, "sommerfeld_coefficient_with_phonon_enhancement_mJ_per_K2_per_mol_of_formula_units": 4.8, "states_of_both_spins_at_fermi_level_per_eV_per_atom": 0.45, "plasma_energy_eV": 3.3, "root_mean_square_fermi_speed_1e6_m_per_s": 0.44, "coupling_weighted_logarithmic_mean_phonon_energy_meV": 12, "coupling_weighted_root_mean_square_phonon_energy_meV": 14, "lambda_times_mean_square_phonon_energy_meV2": 100, "phonon_energy_below_which_half_of_lambda_lies_meV": 11, "highest_phonon_energy_meV": 24}, "structure": {"cell": {"a": 6.39}, "sites": [["Pt", "4a", 0.0002, 0.0002, 0.0002], ["Sb", "4a", 0.6234, 0.6234, 0.6234], ["Se", "4a", 0.3815, 0.3815, 0.3815]], "relaxed_in": "r²SCAN", "starting_structure": "a calculated one from the Materials Project"}, "ground_state": {"method": "r²SCAN", "program": "dft", "energy_above_hull_meV_per_atom": 22, "magnetic_order": "none"}, "notes_on_the_results": {"notes": ["The values aren't for the structure given, but for the one to which it relaxes again in PBEsol without spin–orbit coupling, where its volume is 2.8% smaller.", "The anisotropic transition temperature is from equations that let the gap vary over the Fermi surface, and follow the density of states away from the Fermi level. At a quarter of that temperature, the middle 90% of the states at the Fermi level have gaps of 0.079 to 0.162 meV, a spread of 64% of their mean. With a transition under 1 K, that spread is unsure, and isn't among the values.", "With an eighth of the points on the mesh for the Fermi surface, λ comes out within 1%, and the transition within 0.1 K. The full mesh's density of states is within 3% of the converged one. The phonons' own mesh wasn't refined."]}, "run_times": {"this_property": ["PBEsol single point, 2 runs (12 atoms): 6 s (32 k-points) and 14 s (432 k-points) on 4 vCPUs (AMD EPYC).", "PBEsol relaxation (12 atoms, 128 k-points, 5 steps): 15 s on 4 vCPUs (AMD EPYC).", "PBEsol+SOC DFPT electron–phonon coupling with its ground state, Boltzmann resistivity and Eliashberg equations (12 atoms, 6×6×6 k-mesh, 2×2×2 q-mesh, 14×14×14 fine k- and q-mesh): 36 min on 60 vCPUs (Intel Xeon).", "Together these used 36 vCPU-hours."]}}